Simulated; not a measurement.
{"formula": "CaZn3O4", "space_group": "Cm", "property": "Bader charges", "method": {"name": "r²SCAN, with Bader's analysis of the density", "program": "our DFT code", "known_error": "In our tests on over 100 crystals, our DFT code's and VASP's mean charges of an element differed by 0.01 e in the median, and by about 0.3 e at most, in perchlorates, where our DFT code's match a calculation with all the electrons."}, "notes": ["Sites are numbered by element in the order of the structure's list, and are given only where an element's atoms differ by 0.05 e or more.", "A Bader charge is not an oxidation state: in a salt it's usually smaller, and in an alloy it also counts how the atoms share the space.", "Our own script averages the atoms' charges, and gives any maximum of the density on a bond between two like atoms of a non-metal or metalloid to those atoms.", "The remaining notes are on the crystal's structure and ground state.", "The gap of an oxide of Zn, Cd, In or tetravalent Sn in r²SCAN is often half the real one."], "caution": "The crystal's structure or ground state is in some doubt; see the notes after the results.", "structure": {"cell": {"a": 12.103, "b": 3.374, "c": 5.784, "beta": 117.89}, "sites": [["Ca", "2a", 0, 0, 0], ["Zn", "2a", 0.2402, 0, 0.8913], ["Zn", "2a", 0.5006, 0, 0.4877], ["Zn", "2a", 0.7557, 0, 0.4133], ["O", "2a", 0.0552, 0, 0.6887], ["O", "2a", 0.3087, 0, 0.2922], ["O", "2a", 0.5742, 0, 0.2545], ["O", "2a", 0.7935, 0, 0.7895]], "relaxed_in": "r²SCAN", "starting_structure": "a calculated one from the Alexandria database"}, "values": {"mean_charges_e": {"Ca": 1.52, "Zn": 1.26, "O": -1.32}, "charges_of_unlike_sites_e": {"O1": -1.33, "O2": -1.29, "O3": -1.36, "O4": -1.32}, "mean_basin_volumes_Å3": {"Ca": 12.4, "Zn": 11.3, "O": 14.5}}, "ground_state": {"method": "r²SCAN", "program": "our DFT code", "energy_above_hull_meV_per_atom": 100, "magnetic_order": "none"}, "notes_on_the_results": {"notes": ["The remaining notes are on the crystal's structure and ground state.", "Learned potentials relaxed some other structures of this formula and put them higher, and DFT didn't calculate them, so one may still be lower."]}, "run_times": {"this_property": ["Our DFT code, r²SCAN single point with Bader charges (8 atoms, 384 k-points): 21 s on 4 vCPUs (AMD EPYC)."]}}